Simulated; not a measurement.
{"formula": "Cu13Zn3", "space_group": "P-6m2", "property": "Bader charges", "method": {"name": "r²SCAN, with Bader's analysis of the density", "program": "our DFT code", "known_error": "In our tests on over 100 crystals, our DFT code's and VASP's mean charges of an element differed by 0.01 e in the median, and by about 0.3 e at most, in perchlorates, where our DFT code's match a calculation with all the electrons."}, "notes": ["Sites are numbered by element in the order of the structure's list, and are given only where an element's atoms differ by 0.05 e or more.", "A Bader charge is not an oxidation state: in a salt it's usually smaller, and in an alloy it also counts how the atoms share the space.", "Our own script averages the atoms' charges, and gives any maximum of the density on a bond between two like atoms of a non-metal or metalloid to those atoms.", "Electrons between the atoms, as in an electride, count as an atom's unless the density has a maximum there."], "structure": {"cell": {"a": 5.116, "c": 8.318}, "sites": [["Cu", "1a", 0, 0, 0], ["Cu", "3j", 0.4982, 0.5018, 0], ["Cu", "3k", 0.8351, 0.1649, 0.5], ["Cu", "6n", 0.1661, 0.8339, 0.2487], ["Zn", "1d", "1/3", "2/3", 0.5], ["Zn", "2i", "2/3", "1/3", 0.2495]], "relaxed_in": "r²SCAN", "starting_structure": "a calculated one from the Alexandria database"}, "values": {"mean_charges_e": {"Cu": -0.05, "Zn": 0.23}, "charges_of_unlike_sites_e": {"Cu1": -0.01, "Cu2": -0.04, "Cu3": -0.08, "Cu4": -0.06}, "mean_basin_volumes_Å3": {"Cu": 11.8, "Zn": 11.6}}, "ground_state": {"method": "r²SCAN", "program": "our DFT code", "energy_above_hull_meV_per_atom": 2, "magnetic_order": "none"}, "run_times": {"this_property": ["Our DFT code, r²SCAN single point with Bader charges (16 atoms, 600 k-points): 2.5 min on 4 vCPUs (Intel Xeon)."]}}